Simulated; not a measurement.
{"material": "amorphous Si₇₀Al₃₀ oxynitride with 31% N", "nominal_atomic_percent": {"Al": 11.53, "N": 19.08, "O": 42.48, "Si": 26.91}, "how_its_cells_were_made": "The learned potential PET-MAD-S 1.6 cooled 6 melts of about 102 atoms (starting temperature 3800 to 4400 K) at 85 to 98 K/ps, with its pressure corrected to DFT's, to 45% of their starting temperature, and then to 300 K in a few ps. VASP, in r²SCAN+rVV10 without spin, then relaxed each glass's atoms and volume at 0 K. Springs kept the hot anions from pairing. So fast a quench leaves more disorder than a real glass has, and the composition may really crystallise or unmix.", "cell": "Number 4 of 6. One cell's values scatter about the glass's.", "atoms_in_the_cell": {"Al": 12, "N": 18, "O": 43, "Si": 26}, "structure": {"method": "A learned potential's quench, last relaxed in r²SCAN+rVV10 by our DFT code.", "cubic_cell_side_angstrom": 10.534, "positions_angstrom": {"Al": [[2.87, 9.1, 9.23], [0.42, 5.3, 6.43], [8.25, 8.57, 4.01], [5.83, 2.98, 2.24], [1.87, 2.6, 6.94], [5.16, 0.59, 7.83], [6.31, 9.16, 5.94], [5.83, 8.71, 9.09], [3.96, 8.17, 1.24], [1.74, 3.97, 9.33], [9.05, 10.07, 1.56], [5.94, 1.46, 4.84]], "N": [[4.88, 5.8, 4.15], [2.71, 9.18, 5.4], [2.01, 7.96, 8.08], [1.09, 3.75, 5.77], [3.29, 6.4, 1.78], [5.72, 4.73, 1.81], [0.76, 2.6, 3.04], [7.22, 2.37, 10.07], [3.76, 9.64, 2.55], [8.16, 6.26, 1.37], [1.72, 3.94, 0.65], [10.03, 2.07, 0.47], [1.11, 6.9, 5.68], [3.52, 10.35, 8.06], [5.61, 7.47, 1.85], [7.82, 3.31, 2.01], [0.62, 6.43, 1.16], [5.15, 0.15, 5.97]], "O": [[6.3, 10.46, 9.0], [7.5, 1.86, 5.48], [8.84, 8.77, 8.18], [8.31, 0.03, 0.12], [3.67, 5.92, 7.55], [6.76, 7.81, 4.77], [7.21, 8.08, 10.17], [7.84, 3.8, 7.88], [6.62, 5.51, 6.2], [9.68, 7.63, 3.93], [1.74, 1.31, 0.41], [1.09, 5.28, 8.12], [8.98, 0.64, 7.36], [9.33, 4.45, 10.51], [10.34, 9.06, 1.18], [9.67, 6.99, 9.79], [7.62, 6.34, 8.36], [8.01, 9.84, 5.31], [1.38, 0.08, 3.55], [6.05, 8.4, 7.43], [7.88, 8.85, 2.26], [9.4, 0.47, 2.93], [5.69, 2.19, 7.82], [5.84, 10.5, 0.86], [0.67, 5.34, 3.63], [7.55, 5.52, 3.77], [0.9, 2.44, 8.61], [9.26, 5.53, 6.46], [2.23, 8.62, 0.44], [1.53, 8.07, 3.08], [6.05, 0.52, 3.38], [4.55, 1.87, 1.8], [4.39, 3.9, 6.14], [2.96, 3.97, 3.81], [4.39, 8.45, 9.99], [0.33, 9.43, 6.66], [2.62, 5.78, 9.86], [0.27, 10.45, 9.11], [10.11, 1.23, 5.19], [5.42, 3.02, 4.07], [2.63, 1.35, 6.04], [5.48, 4.43, 8.75], [3.03, 3.44, 8.18]], "Si": [[7.38, 4.94, 2.23], [7.89, 5.26, 7.18], [0.57, 6.91, 4.09], [8.6, 3.03, 0.52], [6.9, 0.67, 10.35], [4.37, 4.22, 4.56], [9.9, 9.94, 7.85], [8.38, 7.54, 9.06], [8.66, 0.83, 5.77], [2.35, 6.37, 8.36], [4.27, 4.41, 7.66], [0.52, 1.35, 9.83], [4.82, 6.03, 2.37], [7.16, 7.65, 1.33], [3.39, 10.49, 6.33], [1.0, 8.08, 1.36], [4.94, 0.35, 2.21], [2.12, 5.57, 0.93], [1.01, 2.55, 1.33], [1.55, 8.34, 6.45], [2.49, 9.46, 3.68], [9.61, 5.96, 0.52], [1.35, 3.88, 4.12], [6.43, 6.16, 4.74], [6.58, 3.18, 8.68], [0.14, 1.11, 3.67]]}}, "density": {"method": "The volume that VASP's r²SCAN+rVV10 gave after the learned potential's quench.", "known_error": "It was 4% from the measured density (root mean square) in 45 oxide glasses and dense films.", "g_per_cm3": 2.83}, "thermal_conductivity": {"method": "Calculated by the harmonic theory of Allen and Feldman, in r²SCAN+rVV10 without spin, by our plane-wave PAW DFT code. That relaxed the cell's atoms again at its volume, to 0.003 eV/Å, and found its force constants by perturbation theory, at 500 eV and Γ. They were interpolated to 4×4×4 wavevectors, with the long-ranged forces of the Born charges. A mode's diffusivity sums its couplings to the others by the heat flux, and we gave that sum's delta function a Gaussian's standard deviation of 1.6 meV, which is four spacings of the lower half of the modes. The modes have Bose–Einstein statistics, and the structure is frozen at every temperature. Anharmonicity, the long free paths of sound waves, any electrons' heat and a film's interfaces are left out.", "known_error": "It usually reads low, and it failed its check on films. For about 55 bulk oxide glasses at room temperature, it gave a median 0.8 of the measured value, and 0.65 to 1.1 for eight in ten. About a quarter of those were measured as diffusivities, which we multiplied by our own heat capacities. For 19 oxide and nitride films the median was 0.8 too, but that range was 0.5 to 1.6, and it predicted the changes between one laboratory's films no better than assuming none. In–Zn and In–Ga–Zn oxides read 0.45 to 0.75, and no oxide of Hf or Zr could be checked. Other temperatures are nearly unchecked, and the cold values can be much lower still, as Si₃N₄'s was at 100 K.", "cautions": ["Some of these results are doubtful; see the notes after them."], "at_300_k_w_per_m_k": 1.13, "along_x_y_and_z_at_300_k_w_per_m_k": [1.06, 1.13, 1.21], "by_temperature_w_per_m_k": {"100 K": 0.474, "150 K": 0.716, "200 K": 0.898, "250 K": 1.03, "300 K": 1.13, "400 K": 1.27, "500 K": 1.36, "600 K": 1.41}, "notes_on_the_results": {"cautions": ["In this cell, halving or doubling the Gaussian changes the value at 100 K by 11%."]}}, "dielectric_response": {"method": "Perturbation theory in r²SCAN+rVV10 by our DFT code, on a shifted 2×2×2 mesh, with the ions' part from the harmonic modes at Γ. One soft mode can dominate that part in a cell.", "known_error": "These weren't themselves checked against measurements. In 356 oxide cells both constants were a median 2% above those of a method in VASP, whose static constant erred by about 25% against measured oxides. That one was 1.6 to 1.8 times too high for five of nine films with much La or Zr, and only 0.4 to 0.6 of the four highest measured constants, those of Nb₂O₅, SrTa₂O₆, LaLuO₃ and a bismuth borate.", "electronic_dielectric_constant": 2.94, "static_dielectric_constant": 6.38, "mean_born_charges_e": {"Al": 2.75, "N": -2.16, "O": -1.81, "Si": 3.22}}, "run_times": ["r²SCAN+rVV10 relaxation, perturbation theory with a field and Allen–Feldman sums in our DFT code (99 atoms): 309 s on 16 vCPUs (AMD EPYC)."]}